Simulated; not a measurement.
{"formula": "Co2N", "space_group": "Cmmm", "property": "a calculation that gave no result", "of": {"calculation": "magnetocrystalline anisotropy", "settings": {"functional": "r2SCAN", "self-consistent": false}}, "method": {"name": "magnetocrystalline anisotropy, for the crystal as relaxed in r²SCAN", "program": "dft"}, "notes": ["The remaining notes are on the crystal's structure and ground state.", "A real form can lie above another if it is made at high pressure or temperature. DFT can also misrank two forms, as r²SCAN puts rutile above anatase, and hcp Co above bcc.", "r²SCAN can give a metal moments that are too large, or that the real one lacks, and can choose the wrong order.", "r²SCAN puts the magnetic metals Cr, Fe and Co too low in energy beside many of their compounds, so this crystal's energy above the hull may be too high."], "caution": "The crystal's structure or ground state is in some doubt; see the notes after the results.", "structure": {"cell": {"a": 6.13, "b": 6.546, "c": 2.795}, "sites": [["Co", "4g", 0.2942, 0, 0], ["Co", "4j", 0, 0.2135, 0.5], ["N", "2a", 0, 0, 0], ["N", "2c", 0.5, 0, 0.5]], "relaxed_in": "r²SCAN", "starting_structure": "a calculated one from the Open Quantum Materials Database"}, "ground_state": {"method": "r²SCAN", "program": "dft", "energy_above_hull_meV_per_atom": 204, "magnetic_order": "antiferromagnetic"}, "notes_on_the_results": {"notes": ["The anisotropy is not settled, since the spins' response to spin–orbit coupling comes out unstable. An unstable response may be the method's fault, or the calculated collinear order may be no minimum.", "The remaining notes are on the crystal's structure and ground state.", "The crystal's relaxation began in space group P4_2/mnm with 6 atoms in the primitive cell, and didn't keep that symmetry.", "Another structure of this formula, a measured one (COD 1528414) in space group Pnnm, lies 7 meV per atom below the crystal."]}, "run_times": {"this_calculation": ["r²SCAN single point with force-theorem magnetic anisotropy, stopped by an error, 3 runs (6 atoms, 686 k-points, spin-polarised): 39 to 85 s each on 16 vCPUs (AMD EPYC), summing to 2.7 min."]}}